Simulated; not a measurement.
{"formula": "CuAlGe2S6", "space_group": "C2/c", "property": "band gap", "method": {"name": "HSE06, without phonons or spin–orbit coupling, but for the values that name the coupling", "program": "dft", "known_error": "In our tests on 80 compounds of Cu or Ag, HSE06 missed the measured gap by 0.35 eV on average, and was usually too narrow."}, "structure": {"cell": {"a": 12.446, "b": 12.949, "c": 6.071, "beta": 115.03}, "sites": [["Cu", "4e", 0, 0.2146, 0.25], ["Al", "4e", 0, 0.8058, 0.25], ["Ge", "8f", 0.2113, 0.4176, 0.8081], ["S", "8f", 0.095, 0.096, 0.0898], ["S", "8f", 0.1283, 0.2684, 0.625], ["S", "8f", 0.1469, 0.4361, 0.0975]], "relaxed_in": "r²SCAN", "starting_structure": "a calculated one from the Alexandria database"}, "values": {"band_gap_eV": 2.43, "gap_type": "direct", "valence_top_at": "Γ", "conduction_bottom_at": "Γ", "least_direct_gap_eV": 2.43, "band_gap_with_spin_orbit_eV": 2.43}, "ground_state": {"method": "r²SCAN", "program": "dft", "energy_above_hull_meV_per_atom": 95, "band_gap_eV": 1.6, "magnetic_order": "none"}, "notes_on_the_results": {"notes": ["Spin–orbit coupling doesn't change the gap in r²SCAN on this structure, and so is taken not to change HSE06's."]}, "run_times": {"this_property": ["HSE06 single point with band energies (20 atoms, 24 k-points, bands at 3 k-points): 39 s on 16 vCPUs (AMD EPYC).", "r²SCAN+SOC single point with band energies (20 atoms, 24 k-points, with a search for the band edges over many further k-points): 21 s on 16 vCPUs (AMD EPYC).", "Together these used 16 vCPU-minutes.", "Of these, the runs added for a study of the band edges with spin–orbit coupling (methods run: r²SCAN+SOC) used 5.6 vCPU-minutes.", "A calculation may also rest on runs that weren't added for it."]}}